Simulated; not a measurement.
{"formula": "Na2PaSnTe4", "space_group": "P2/m", "property": "Mössbauer parameters", "of": {"nucleus": "119Sn"}, "method": {"name": "r²SCAN+rVV10", "program": "dft", "known_error": "In our tests its isomer shifts missed 27 measured ones by 0.12 mm/s on average, and its splittings were typically a quarter off, and too large for tin(II)."}, "notes": ["The parameters are for atoms at rest. Velocities are for the γ ray of 23.87 keV. The splitting has the sign of eQVzz, for the excited level's tabulated quadrupole moment Q of −132 mb (Stone, IAEA, INDC(NDS)-0833, 2021).", "The hyperfine field rests on the calculated magnetic order, leaves out its orbital and dipolar parts, and isn't given as a value. At Sb in Pd₂MnSb it was 15% too large (Phys. Rev. C 13, OSTI 7362589).", "The isomer shift is against CaSnO₃ or SnO₂, from the density at the nucleus by a straight line that is fitted to the measured shifts of 27 sites. How well it ranks similar crystals hasn't been tested.", "Spin–orbit coupling is left out, which can move the gradients at and beside Pa, Sn and Te. In our tests it moved some heavy elements' by next to nothing, and Bi's in Bi₂Se₃ by over half.", "The gradients are those of the magnetic state, whose order, uneven filling of the orbitals or slight distortion can give a site a gradient or an asymmetry that the structure's symmetry forbids.", "The remaining notes are on the crystal's structure and ground state.", "Few compounds of Pa have been made, so a missing competing phase is likelier than usual.", "A partly filled 5f shell has several states in r²SCAN, and a calculation can end in one that is up to 0.1 eV per atom above the lowest, with another gap and another ranking of the magnetic orders. In our tests, r²SCAN's volumes for metals with moments on uranium, plutonium or americium ran from 6% too small to 15% too large.", "The ground state's moments on protactinium are the spins alone, without the orbital moments that spin–orbit coupling brings. The real moments on protactinium, and their order, may be quite different, and in many such metals they vanish.", "r²SCAN+rVV10 can choose the wrong magnetic order, or give one to a crystal that really has none."], "caution": "The crystal's structure or ground state is in some doubt; see the notes after the results.", "values": {"sites": {"Sn": {"isomer_shift_mm_per_s": 3.7, "quadrupole_splitting_mm_per_s": -0.22, "Vzz_1e21_V_per_m2": 2.63, "asymmetry": 0.04, "Vzz_axis": "at 24° to its shortest bond (to Te)", "contact_hyperfine_field_T": null}}}, "structure": {"cell": {"a": 7.722, "b": 4.443, "c": 7.911, "beta": 108.65}, "sites": [["Na", "1a", 0, 0, 0], ["Na", "1f", 0, 0.5, 0.5], ["Pa", "1e", 0.5, 0.5, 0], ["Sn", "1g", 0.5, 0, 0.5], ["Te", "2m", 0.2623, 0, 0.7574], ["Te", "2n", 0.2639, 0.5, 0.2444]], "relaxed_in": "r²SCAN+rVV10", "starting_structure": "a calculated one from the Alexandria database"}, "ground_state": {"method": "r²SCAN+rVV10", "program": "dft", "energy_above_hull_meV_per_atom": 27, "magnetic_order": "ferromagnetic", "kind_of_order_is_decided_in_this_method": false}, "notes_on_the_results": {"notes": ["At Sn the calculation gives a contact hyperfine field of −10.6 T, counted as positive along the crystal's net spin moment.", "By Löwdin's projections, Sn's valence shell holds 1.92 s and 1.85 p electrons, of which the p orbital along the axis of Vzz holds 0.59 electrons, and the two across it 0.63 each on average. These counts move charge from anions to cations, so they compare only between sites with like neighbours, and to about 0.03 electron. In our tests an imbalance of under 0.2 electron followed the gradient poorly. In a few test crystals an s electron was worth about +3.6 mm/s of shift, and a p electron −0.4.", "The remaining notes are on the crystal's structure and ground state.", "The magnetic order is undecided, since the lowest states are too close to rank with confidence.", "In r²SCAN+rVV10, a gap as narrow as this crystal's is often half the real one, or less."]}, "run_times": {"this_property": ["r²SCAN+rVV10 single point with electric field gradients, 2 runs (8 atoms, spin-polarised): 6.7 min (686 k-points) and 8.1 min (1,620 k-points) on 16 vCPUs (Intel Xeon).", "r²SCAN+rVV10 single point (8 atoms, 392 k-points, spin-polarised): 3.0 min on 16 vCPUs (Intel Xeon).", "Together these used 4.7 vCPU-hours."]}}